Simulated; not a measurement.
{"material": "amorphous La₀.₉Si₀.₁O₁.₅₅ on 4H-SiC", "family": "amorphous insulators on GaN and silicon carbide", "design": {"channel": "4H-SiC", "host": "La", "guest": "Si", "share": 0.1, "nitrogen": 0}, "what": "one cell of amorphous La₀.₉Si₀.₁O₁.₅₅", "formula": "La34O59Si4", "method": "Quenched from the melt with the learned potential PET-MAD, which also gave the vibrations, and relaxed with its cell in r²SCAN (our DFT code). The gap with vibrations is from one snapshot, so its difference from the gap at rest is noisy. A gap is at Γ. It passes over one filled level for every 20 anions, and up to as many empty ones that are spread over fewer than ten atoms. The optical permittivity is from r²SCAN in VASP.", "check_against_measurements": {"summary": "Barriers for holes were compared with 18 photoemission values from three groups, mostly of simple oxides on GaN. A change of insulator within one group's values was 0.63 eV off, against 1.03 eV for predicting no change, but among the metal oxides alone it was hardly better than predicting no change. Barriers for electrons failed the same check (1.6 eV off, no better than no change), and oxynitrides, the interface's own dipole and the other properties are unchecked.", "properties": {"barrier for holes": {"bar": "missed, with an error in a change of 0.63 eV, where 0.5 was allowed and predicting no change gives 1.03", "least_change_taken_as_resolved": "0.65 eV"}}, "failed": {"barrier for electrons": "an error in a change of 1.63 eV, against a bar of 0.50 and 1.60 for predicting no change"}}, "known_limit": "Against 12 measured cases on GaN and SiC, ten of this method's conduction edges were within about 0.8 eV, as often high as low. MgO's was about 3 eV too low, and that of an oxide of Al and Ti 1.5 eV too high. So a change in the barrier for electrons between insulators was no better than predicting none.", "caveats": ["By our own rule, a cell is partly crystallised if its cations' strongest Bragg peak is over half a perfect crystal's. Glassy ones have 0.15 to 0.4 of it, and some lie between.", "The hybrid's gaps of these glasses can miss those of real films by about 2 eV either way. Silica's is 9.9 eV against a measured 8.9 (Afanas'ev and Stesmans, 2000), and MgO's barriers on GaN are 2.3 eV for holes and 0.1 for electrons, against a measured 1.2 and 2.8 (Supardan and colleagues, 2019)."], "quench_ps": 13.8, "partly_crystallised": false, "density_g_cm3": 5.787, "optical_permittivity_zz": 3.951, "gap_ev": {"r2scan": 3.702, "hse06": 4.695, "dielectric_dependent_pbe0": 5.465, "dielectric_dependent_pbe0_with_vibrations": 5.181}, "cations": {"La": {"anions_around": 6.353, "median_bond_angstrom": 2.476}, "Si": {"anions_around": 4.0, "median_bond_angstrom": 1.635}}, "largest_force_left_ev_angstrom": 0.047, "structure_from_learned_potential": {"lattice_angstrom": [[11.745, 0.0, 0.0], [0.0, 11.745, 0.0], [0.0, 0.0, 11.745]], "sites_fractional": [["La", 0.8364, 0.1716, 0.8551], ["O", 0.593, 0.6222, 0.8028], ["O", 0.0405, 0.492, 0.4057], ["Si", 0.317, 0.5002, 0.4467], ["La", 0.8795, 0.8292, 0.2533], ["La", 0.6604, 0.9657, 0.0398], ["La", 0.7292, 0.4274, 0.7301], ["La", 0.131, 0.6557, 0.328], ["O", 0.2827, 0.4933, 0.3104], ["O", 0.2614, 0.1249, 0.3774], ["O", 0.9656, 0.993, 0.3433], ["La", 0.4991, 0.6127, 0.2657], ["O", 0.7443, 0.1525, 0.0361], ["O", 0.843, 0.5928, 0.8366], ["O", 0.8756, 0.7707, 0.6972], ["La", 0.6547, 0.0487, 0.6579], ["La", 0.1536, 0.9662, 0.3105], ["O", 0.984, 0.2122, 0.9971], ["La", 0.1379, 0.7251, 0.0187], ["Si", 0.2611, 0.407, 0.8259], ["O", 0.5015, 0.1307, 0.7409], ["O", 0.1898, 0.019, 0.842], ["O", 0.2601, 0.6132, 0.5041], ["O", 0.7498, 0.8095, 0.4376], ["La", 0.8867, 0.2104, 0.5245], ["La", 0.8914, 0.1426, 0.1746], ["O", 0.5119, 0.2161, 0.4049], ["O", 0.0413, 0.6999, 0.841], ["La", 0.144, 0.0778, 0.661], ["La", 0.1859, 0.1451, 0.9932], ["La", 0.3981, 0.8633, 0.1466], ["O", 0.4548, 0.5055, 0.4476], ["Si", 0.625, 0.8255, 0.4958], ["O", 0.9857, 0.5945, 0.6499], ["La", 0.4496, 0.6535, 0.9359], ["La", 0.3815, 0.9658, 0.8218], ["O", 0.5289, 0.7343, 0.4547], ["La", 0.9246, 0.9095, 0.5405], ["O", 0.7703, 0.9867, 0.2039], ["O", 0.2717, 0.3865, 0.5101], ["La", 0.0788, 0.4227, 0.6156], ["O", 0.1433, 0.8935, 0.5737], ["O", 0.4582, 0.3133, 0.0997], ["O", 0.0842, 0.2386, 0.5462], ["O", 0.7424, 0.2491, 0.2731], ["La", 0.3881, 0.1671, 0.2167], ["La", 0.5049, 0.613, 0.6251], ["O", 0.7242, 0.9927, 0.8347], ["O", 0.338, 0.0389, 0.6218], ["O", 0.2955, 0.821, 0.3207], ["O", 0.7737, 0.0545, 0.494], ["O", 0.0704, 0.8039, 0.1906], ["La", 0.3614, 0.883, 0.5038], ["O", 0.8537, 0.6296, 0.2672], ["La", 0.9855, 0.4221, 0.9535], ["La", 0.7132, 0.7819, 0.8203], ["O", 0.538, 0.3735, 0.6431], ["O", 0.826, 0.4027, 0.488], ["O", 0.7512, 0.2245, 0.6751], ["O", 0.6554, 0.486, 0.2801], ["O", 0.78, 0.7995, 0.0192], ["O", 0.5747, 0.763, 0.1803], ["O", 0.2941, 0.2962, 0.7502], ["O", 0.3725, 0.4578, 0.8922], ["O", 0.8359, 0.4404, 0.0863], ["La", 0.2898, 0.4464, 0.0969], ["O", 0.51, 0.8524, 0.9419], ["La", 0.6493, 0.0732, 0.3389], ["La", 0.1569, 0.2966, 0.3563], ["O", 0.6373, 0.8244, 0.6348], ["La", 0.8792, 0.4278, 0.2861], ["O", 0.3314, 0.6628, 0.1096], ["La", 0.7357, 0.6263, 0.0973], ["O", 0.2504, 0.0126, 0.1432], ["O", 0.9765, 0.2555, 0.3129], ["O", 0.3836, 0.1172, 0.9564], ["La", 0.4006, 0.2296, 0.5785], ["O", 0.939, 0.3579, 0.7685], ["O", 0.1831, 0.358, 0.9313], ["La", 0.6253, 0.3827, 0.4478], ["O", 0.1061, 0.5419, 0.0802], ["O", 0.5609, 0.5437, 0.0693], ["O", 0.6828, 0.5624, 0.5715], ["Si", 0.9359, 0.6618, 0.7608], ["O", 0.2207, 0.2733, 0.1649], ["O", 0.6758, 0.3302, 0.893], ["La", 0.1938, 0.7224, 0.6994], ["O", 0.9462, 0.0638, 0.6672], ["O", 0.5605, 0.949, 0.475], ["La", 0.4829, 0.2701, 0.8738], ["O", 0.2003, 0.508, 0.7547], ["O", 0.378, 0.7785, 0.667], ["La", 0.6538, 0.3418, 0.1033], ["O", 0.2749, 0.7612, 0.8815], ["O", 0.5162, 0.0189, 0.1888], ["La", 0.8502, 0.6203, 0.4868], ["O", 0.9904, 0.7554, 0.4237]]}, "structure_after_r2scan": {"lattice_angstrom": [[12.185, 0.261, 0.099], [0.261, 11.835, 0.08], [0.099, 0.08, 11.506]], "sites_fractional": [["La", 0.845, 0.1676, 0.8467], ["O", 0.5909, 0.6325, 0.8184], ["O", 0.03, 0.4811, 0.4085], ["Si", 0.3089, 0.4939, 0.4471], ["La", 0.8887, 0.8284, 0.2527], ["La", 0.6641, 0.972, 0.0284], ["La", 0.751, 0.4342, 0.7316], ["La", 0.1192, 0.6368, 0.3219], ["O", 0.2795, 0.4925, 0.3077], ["O", 0.2674, 0.1348, 0.3856], ["O", 0.9734, 0.9913, 0.346], ["La", 0.4938, 0.5973, 0.2607], ["O", 0.7516, 0.153, 0.0284], ["O", 0.8478, 0.594, 0.8505], ["O", 0.8887, 0.7706, 0.7042], ["La", 0.6545, 0.0535, 0.6495], ["La", 0.1588, 0.9645, 0.3102], ["O", 0.9903, 0.2138, 0.0025], ["La", 0.1444, 0.7199, 0.0208], ["Si", 0.2616, 0.4118, 0.8213], ["O", 0.4936, 0.141, 0.7126], ["O", 0.2013, 0.0358, 0.8467], ["O", 0.2377, 0.6011, 0.5011], ["O", 0.753, 0.8105, 0.4373], ["La", 0.8863, 0.2065, 0.5184], ["La", 0.8871, 0.1455, 0.1718], ["O", 0.515, 0.2022, 0.417], ["O", 0.0446, 0.6814, 0.8458], ["La", 0.136, 0.0648, 0.6624], ["La", 0.1917, 0.1615, 0.9961], ["La", 0.4114, 0.869, 0.153], ["O", 0.442, 0.4988, 0.4552], ["Si", 0.6286, 0.8228, 0.4906], ["O", 0.9735, 0.5778, 0.6559], ["La", 0.4419, 0.6666, 0.9333], ["La", 0.3891, 0.9998, 0.8293], ["O", 0.5459, 0.7235, 0.4574], ["La", 0.9284, 0.9059, 0.5425], ["O", 0.7776, 0.9828, 0.1953], ["O", 0.2633, 0.3769, 0.5016], ["La", 0.082, 0.4162, 0.6175], ["O", 0.1311, 0.8904, 0.5733], ["O", 0.4596, 0.3364, 0.1528], ["O", 0.0784, 0.233, 0.5466], ["O", 0.7367, 0.2465, 0.2793], ["La", 0.3903, 0.17, 0.2177], ["La", 0.5219, 0.6028, 0.6283], ["O", 0.7177, 0.9951, 0.8266], ["O", 0.3297, 0.021, 0.6242], ["O", 0.3052, 0.8327, 0.3285], ["O", 0.776, 0.0554, 0.4895], ["O", 0.0767, 0.8086, 0.1933], ["La", 0.376, 0.8658, 0.5082], ["O", 0.8518, 0.6327, 0.2568], ["La", 0.9858, 0.4204, 0.962], ["La", 0.7147, 0.7717, 0.8038], ["O", 0.5649, 0.4013, 0.6535], ["O", 0.8055, 0.4004, 0.4967], ["O", 0.7529, 0.2215, 0.6748], ["O", 0.655, 0.4838, 0.2919], ["O", 0.7627, 0.7992, 0.0063], ["O", 0.569, 0.7507, 0.1822], ["O", 0.298, 0.3054, 0.7395], ["O", 0.3687, 0.4635, 0.8841], ["O", 0.8305, 0.432, 0.0878], ["La", 0.2946, 0.4482, 0.0978], ["O", 0.4904, 0.8681, 0.9525], ["La", 0.653, 0.0656, 0.3318], ["La", 0.1447, 0.3004, 0.3488], ["O", 0.6304, 0.8405, 0.6322], ["La", 0.8618, 0.4295, 0.2894], ["O", 0.3325, 0.6622, 0.1096], ["La", 0.7267, 0.6317, 0.093], ["O", 0.2591, 0.02, 0.1443], ["O", 0.9701, 0.259, 0.3065], ["O", 0.3894, 0.155, 0.9499], ["La", 0.3711, 0.2021, 0.5545], ["O", 0.9389, 0.3511, 0.7803], ["O", 0.1836, 0.368, 0.9297], ["La", 0.6164, 0.3642, 0.4484], ["O", 0.1107, 0.546, 0.1092], ["O", 0.5636, 0.5401, 0.0698], ["O", 0.7128, 0.6027, 0.6172], ["Si", 0.9394, 0.6552, 0.7686], ["O", 0.2262, 0.2772, 0.1645], ["O", 0.6704, 0.3383, 0.8896], ["La", 0.1938, 0.7115, 0.6945], ["O", 0.946, 0.0628, 0.6717], ["O", 0.558, 0.9403, 0.4545], ["La", 0.4965, 0.2969, 0.8285], ["O", 0.1956, 0.5089, 0.7475], ["O", 0.3773, 0.7401, 0.6589], ["La", 0.6469, 0.3456, 0.0971], ["O", 0.2667, 0.7495, 0.8754], ["O", 0.5245, 0.025, 0.1805], ["La", 0.8496, 0.6203, 0.4887], ["O", 0.9843, 0.7466, 0.4254]]}, "run_times": ["r²SCAN and HSE06 on the channel's crystal in our DFT code (8 atoms): 8 s on 16 vCPUs (Intel Xeon).", "melt, quench and vibrations of the glass with PET-MAD, 6 runs (97 atoms): 786 to 857 s each on 4 vCPUs (Intel Xeon).", "r²SCAN relaxation of the glass in our DFT code, 6 runs (97 atoms): 129 to 767 s each on 16 vCPUs (AMD EPYC, Intel Xeon).", "levels of the glass in our DFT code, once with HSE06 and twice with dielectric-dependent PBE0, 6 runs (97 atoms): 252 to 488 s each on 16 vCPUs (AMD EPYC, Intel Xeon).", "melt and quench of the insulator on the channel with PET-MAD, 10 runs (264 atoms): 688 to 2,814 s each on 16 vCPUs (AMD EPYC, Intel Xeon).", "r²SCAN relaxation of the stack in our DFT code, 10 runs (360 atoms): 209 to 677 s each on 16 vCPUs (Intel Xeon)."]}